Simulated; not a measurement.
{"formula": "Cu4Au", "space_group": "C2/m", "property": "electric field gradients and quadrupole couplings", "method": {"name": "r²SCAN", "program": "dft", "known_error": "These runs use's own PAW data, which differ from the ground state's."}, "notes": ["The gradients are for atoms at rest. Vzz is the tensor's principal value of largest size. A coupling is the size of eQVzz/h, for the isotope's tabulated quadrupole moment Q (Stone, IAEA, INDC(NDS)-0833, 2021). A site's number counts its element's sites in the structure's order.", "Spin–orbit coupling is left out, which can move the gradients at and beside Au. In our tests it moved some heavy elements' by next to nothing, and Bi's in Bi₂Se₃ by over half.", "The remaining notes are on the crystal's structure and ground state.", "Another structure of this formula, one from Alexandria in space group I4/m, lies 26 meV per atom below the crystal."], "caution": "Some of these results are doubtful; see the notes after them.", "values": {"sites": {"Cu1": {"Vzz_1e21_V_per_m2": -0.97, "asymmetry": 0.35, "isotope": "63Cu", "quadrupole_coupling_size_MHz": 5.16, "highest_NQR_line_MHz": 2.63}, "Cu2": {"Vzz_1e21_V_per_m2": -0.68, "asymmetry": 0.51, "isotope": "63Cu", "quadrupole_coupling_size_MHz": 3.63, "highest_NQR_line_MHz": 1.89}, "Au": {"Vzz_1e21_V_per_m2": -9.06, "asymmetry": 0.25, "Vzz_axis": "along b (towards a neighbouring Au)", "isotope": "197Au", "quadrupole_coupling_size_MHz": 120, "highest_NQR_line_MHz": 60.6}}}, "structure": {"cell": {"a": 8.649, "b": 2.696, "c": 6.427, "beta": 121.45}, "sites": [["Cu", "4i", 0.1895, 0, 0.7856], ["Cu", "4i", 0.3954, 0, 0.5862], ["Au", "2a", 0, 0, 0]], "relaxed_in": "r²SCAN", "starting_structure": "a calculated one from the Alexandria database"}, "ground_state": {"method": "r²SCAN", "program": "dft", "energy_above_hull_meV_per_atom": 37, "magnetic_order": "none"}, "notes_on_the_results": {"notes": ["By Löwdin's projections in the DFT code, Au's d orbitals hold 9.74 electrons, and dxy + dx²−y² − (dxz + dyz)/2 − dz² is +0.02, with z along the axis of Vzz. These counts move charge from anions to cations, so they compare only between sites with like neighbours, and to about 0.03 electron. A positive imbalance makes Vzz more positive, but uneven p orbitals, which aren't counted, often outweigh it.", "The gradient at Au is less sure than the known error says. Those of linear gold(I) were 11 to 38% too small, and those of square-planar gold(III) up to 1.9 mm/s off, most of all where the measured one is near zero.", "At Cu1 and Cu2, a coarser mesh of k-points may change the gradient by up to a quarter, or by 0.04 × 10²¹ V/m² where it is small."]}, "run_times": {"this_property": ["r²SCAN single point with electric field gradients (5 atoms, 6,468 k-points): 35 s on 16 vCPUs (Intel Xeon).", "r²SCAN single point with electric field gradients on a coarser k-mesh as a check (5 atoms, 3,267 k-points): 43 s on 4 vCPUs (Intel Xeon).", "r²SCAN single point (5 atoms, 1,470 k-points): 50 s on 4 vCPUs (Intel Xeon).", "Together these used 16 vCPU-minutes."]}}